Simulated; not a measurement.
{"formula": "BaAl2Ge2", "space_group": "Pnma", "property": "electron–phonon coupling and superconductivity", "method": {"name": "An attempt at harmonic phonons and their coupling to the electrons by linear response in r²SCAN, without spin–orbit coupling, and then at the isotropic Eliashberg equations, with an assumed μ* of 0.13, the conventional value (arXiv:cond-mat/9604124), which we take at the phonons' root mean square energy", "program": "dft"}, "notes": ["The DFT code relaxed the crystal again in r²SCAN, where its volume is the same. Linear response gave its harmonic phonons and their coupling to the electrons, on a mesh that stands for a supercell 13 Å wide. The electrons' smearing of 0.4 eV, with which the phonons were calculated, can hide a weak charge-density wave. For the sums over the Fermi surface, the phonons and their coupling were interpolated onto a much denser mesh."], "caution": "Some of these results are doubtful; see the notes after them.", "values": {"electron_phonon_coupling_lambda": null, "superconducting_temperature_K": null}, "structure": {"cell": {"a": 10.271, "b": 4.272, "c": 10.99}, "sites": [["Ba", "4c", 0.2484, 0.25, 0.1752], ["Al", "4c", 0.0411, 0.25, 0.8833], ["Al", "4c", 0.1003, 0.25, 0.4528], ["Ge", "4c", 0.3527, 0.25, 0.4594], ["Ge", "4c", 0.4769, 0.25, 0.843]], "relaxed_in": "r²SCAN", "starting_structure": "a measured one from the Crystallography Open Database"}, "ground_state": {"method": "r²SCAN", "program": "dft", "energy_above_hull_meV_per_atom": 0, "magnetic_order": "none"}, "notes_on_the_results": {"notes": ["No value is given. It is a semimetal or a poor metal, with a plasma energy of 0.7 eV in r²SCAN, whose few carriers depend too much on the functional and the mesh.", "The run's numbers follow all the same. They may be far off.", "Coupling: λ = 0.11, with 0.05 states per eV per atom at r²SCAN's Fermi level. The phonons that couple have a logarithmic mean of 12.5 meV and a root mean square of 18.5 meV, so λ⟨ω²⟩ = 37 meV². That product goes inversely as the mass of the atoms that move, so it weighs light atoms most, and compares the strength of scattering only between crystals of like masses. The highest phonon is 40.9 meV.", "Phonons under 11.4 meV give half of λ. By wavevector, the 9% of the zone that couples most strongly gives half. The three lowest of the 60 branches give 11%. By the atoms that move, Ba gives 0.02, Al gives 0.03 and Ge gives 0.06.", "Transition: the isotropic Eliashberg equations give none down to 0.1 K with an assumed repulsion of μ* = 0.13, or even 0.10.", "The coupling makes the electrons 1 + λ = 1.11 times as heavy, and with that their heat capacity over the temperature is γ = 0.69 mJ/(mol K²) per formula unit. The bands alone give a plasma energy of E = 0.7 eV and a Fermi speed of v = 0.30 × 10⁶ m/s, in the mean over directions. With no isotropic transition, no gap, penetration depth or coherence length is given.", "With an eighth of the points on the mesh for the Fermi surface, λ comes out 2% higher. The density of states on the mesh for the Fermi surface is 4% below the converged one, so λ is probably about as much too low. The figure that is given for the states at the Fermi level is the converged one, and not the mesh's. The phonons' own mesh wasn't refined. At q = (0, 0, 0.5), q = (0, 0.5, 0.5), q = (0.5, 0, 0), q = (0.5, 0, 0.5), q = (0.5, 0.5, 0) and q = (0.5, 0.5, 0.5) in the reciprocal axes of the cell that is given, where a distortion would double the primitive cell, the phonons are merely interpolated, so an instability there could be missed.", "The remaining notes are on the crystal's structure and ground state.", "The ground state's bands, in r²SCAN, touch or overlap only slightly, and that functional can close a real gap."], "on_the_method": {"known_error": "In our tests on 39 superconductors it gave 0.3 to 5.5 times the measured transition temperature, and typically 1.3 times, on 20 its λ was typically 1.5 times the value inferred from experiment, and a few metals that hardly superconduct, or don't, got transitions of up to 12 K. Those runs had passed the checks that this one failed."}}, "run_times": {"this_property": ["r²SCAN single point (20 atoms, 24 k-points): 9 s on 4 vCPUs (AMD EPYC).", "r²SCAN single point (20 atoms, 192 k-points): 11 s on 16 vCPUs (AMD EPYC).", "r²SCAN relaxation (20 atoms, 84 k-points, 2 steps): 8 s on 16 vCPUs (AMD EPYC).", "r²SCAN DFPT electron–phonon coupling with its ground state, Boltzmann resistivity and Eliashberg equations (20 atoms, 32 k-points, 4-point q-mesh, 864-point fine k- and q-mesh): 3.2 h on 60 vCPUs (Intel Xeon).", "Together these used 190 vCPU-hours."]}}